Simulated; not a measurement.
{"formula": "Sr13Mg2", "space_group": "P-1", "property": "Bader charges", "method": {"name": "r²SCAN, with Bader's analysis of the density", "program": "our DFT code", "known_error": "In our tests on over 100 crystals, our DFT code's and VASP's mean charges of an element differed by 0.01 e in the median, and by about 0.3 e at most, in perchlorates, where our DFT code's match a calculation with all the electrons."}, "notes": ["Sites are numbered by element in the order of the structure's list, and are given only where an element's atoms differ by 0.05 e or more.", "A Bader charge is not an oxidation state: in a salt it's usually smaller, and in an alloy it also counts how the atoms share the space.", "Our own script averages the atoms' charges, and gives any maximum of the density on a bond between two like atoms of a non-metal or metalloid to those atoms."], "caution": "Some of these results are doubtful; see the notes after them.", "values": {"mean_charges_e": null}, "structure": {"cell": {"a": 7.554, "b": 9.936, "c": 11.344, "alpha": 69.35, "beta": 77.67, "gamma": 81.54}, "sites": [["Sr", "1a", 0, 0, 0], ["Sr", "2i", 0.0378, 0.4183, 0.7027], ["Sr", "2i", 0.2141, 0.1759, 0.2357], ["Sr", "2i", 0.2572, 0.5992, 0.937], ["Sr", "2i", 0.2723, 1.0016, 0.6391], ["Sr", "2i", 0.4426, 0.3844, 0.411], ["Sr", "2i", 0.4769, 0.7973, 0.1576], ["Mg", "2i", 0.1402, 0.7781, 0.4653]], "relaxed_in": "r²SCAN", "starting_structure": "a calculated one from the Alexandria database"}, "ground_state": {"method": "r²SCAN", "program": "our DFT code", "energy_above_hull_meV_per_atom": 30, "magnetic_order": "ferromagnetic", "kind_of_order_is_decided_in_this_method": false}, "notes_on_the_results": {"notes": ["A run for this analysis departs from the ground state's: a moment differs by 2.13 μB. So one of the two isn't converged, or they are in different states. For that reason its figures, which follow, don't count as the crystal's values.", "Bader charges, in e, as each element's mean: Sr +0.34 and Mg −1.99.", "The density has maxima away from the nuclei, whose 0.40 electrons per formula unit belong to no atom.", "Where an element's atoms differ, their charges by site are: Sr1 +0.25, Sr2 +0.60, Sr3 +0.63, Sr4 −0.05 to +0.15, Sr5 +0.34 to +0.57, Sr6 −0.05 to +0.03 and Sr7 +0.26 to +0.44.", "The atoms' regions have mean volumes, in Å³, of: Sr 47.8 and Mg 72.6.", "The remaining notes are on the crystal's structure and ground state.", "The magnetic order is undecided, since a rougher run with opposed spins, which are slight within the atomic spheres, ended near or below parallel spins and wasn't followed up. DFT often gives a metal weak moments that the real one lacks, so this one's may not be real.", "A distortion to a lower symmetry shifts atoms by up to 0.02 Å, which is averaged out in the structure that is given."]}, "run_times": {"this_property": ["Our DFT code, r²SCAN single point with Bader charges (15 atoms, 120 k-points, spin-polarised): 52 min on 16 vCPUs (AMD EPYC)."]}}